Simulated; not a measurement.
{"formula": "Ir2B3", "space_group": "P6_3/mmc", "property": "phonon-limited electrical resistivity", "method": {"name": "Harmonic phonons and their coupling to the electrons by linear response in PBEsol, with spin–orbit coupling, and then the Boltzmann equation, whose result our own script scales to the converged plasma energy", "program": "dft", "known_error": "In our tests on 16 heavy metals it gave 0.6 to 1.3 times the measured resistivities, and typically 0.85 times."}, "notes": ["The mesh of phonons stands for a supercell 12 Å wide. The electrons' smearing of 0.4 eV, with which the phonons were calculated, can hide a weak charge-density wave. For the sums over the Fermi surface, the phonons and their coupling were interpolated onto a much denser mesh.", "The resistivity that is given without an axis is the inverse of the conductivity's mean over directions, the mean free path is a mean too, and the plasma energy a root mean square.", "In our tests on 19 superconductors, which were without spin–orbit coupling, λ in PBEsol missed the value inferred from experiment by a factor of 1.4 on average.", "It's in PBEsol since we don't run r²SCAN's linear response with spin–orbit coupling."], "caution": "Some of these results are doubtful; see the notes after them.", "values": {"resistivity_300K_microohm_cm": 54, "resistivity_by_axis_300K_microohm_cm": {"a": 38, "c": 400}, "resistivity_rise_300K_percent_per_K": 0.36, "resistivity_77K_microohm_cm": 11, "resistivity_of_8nm_wire_along_best_of_three_axes_300K_microohm_cm": 46, "current_weighted_mean_free_path_300K_nm": 3.1, "drude_lifetime_300K_fs": 5.5, "electronic_thermal_conductivity_by_wiedemann_franz_300K_W_per_m_K": 13, "plasma_energy_eV": 4.0, "plasma_energy_by_axis_eV": {"a": 4.9, "c": 1.4}, "root_mean_square_fermi_speed_1e6_m_per_s": 0.54, "states_of_both_spins_at_fermi_level_per_eV_per_atom": 0.22, "electron_phonon_coupling_lambda": 0.66, "transport_electron_phonon_coupling": 0.8, "phonon_energy_below_which_half_of_the_transport_coupling_lies_meV": 11, "phonon_energy_below_which_half_of_the_resistivity_at_77K_lies_meV": 9.0}, "structure": {"cell": {"a": 3.111, "c": 12.115}, "sites": [["Ir", "4f", "1/3", "2/3", 0.6389], ["B", "2c", "1/3", "2/3", 0.25], ["B", "4f", "1/3", "2/3", 0.0392]], "relaxed_in": "r²SCAN", "starting_structure": "a calculated one from the Alexandria database"}, "ground_state": {"method": "r²SCAN", "program": "dft", "energy_above_hull_meV_per_atom": 64, "magnetic_order": "none"}, "notes_on_the_results": {"notes": ["A separate calculation in r²SCAN, without spin–orbit coupling, found an imaginary harmonic phonon, of 0.9i meV. That instability is slight enough to be an error of the meshes or the functional, but it makes these values less sure.", "The values aren't for the structure given, but for the one to which it relaxes again in PBEsol without spin–orbit coupling, where its volume is 1.2% smaller.", "In μΩ cm, the resistivity is 1207 times the transport coupling, λ_tr, over the square of the plasma energy in eV, times 0.94 for how fully 300 K excites the phonons, and times 0.98 for the rest: the current favours the states that scatter least, and the bands change within kT of the Fermi level. The rise with temperature and the value at 77 K are by Ziman's formula, which at 77 K lay 10 to 80% above the full Boltzmann equation in our tests.", "The wire is a square one along a, the best of three directions at right angles, whose walls scatter every electron diffusely. Wires in other directions may differ: in our two tests on cubic metals, they gave up to 7% more in NiAl, and about twice as much in ReO₃.", "The mean free path isn't scaled to the converged plasma energy, and its convergence with the mesh for the Fermi surface wasn't checked. With an eighth of the points on the mesh for the Fermi surface, the resistivity comes out 2% lower, and changes by up to 5% along single directions, and the wire's differs by 1%. The full mesh's density of states is within 3% of the converged one. The phonons' own mesh wasn't refined. At q = (0, 0, 0.5) and q = (0.5, 0, 0.5) in the reciprocal axes of the cell that is given, where a distortion would double the primitive cell, the phonons are merely interpolated, so an instability there could be missed."]}, "run_times": {"this_property": ["PBEsol single point, 2 runs (10 atoms): 5 s (128 k-points) and 10 s (1,024 k-points) on 4 vCPUs (Intel Xeon).", "PBEsol relaxation (10 atoms, 432 k-points, 6 steps): 8 s on 4 vCPUs (Intel Xeon).", "PBEsol+SOC DFPT electron–phonon coupling with its ground state, Boltzmann resistivity and Eliashberg equations (10 atoms, 432 k-points, 16-point q-mesh, 8,192-point fine k- and q-mesh): 59 min on 60 vCPUs (Intel Xeon).", "Together these used 59 vCPU-hours."]}}